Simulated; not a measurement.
{"property": "adsorption energy beyond DFT", "adsorbate": "H2S", "adsorbate_name": "hydrogen sulfide", "adsorbate_formula": "H2S", "surface": "bare TiN(100)", "series": ["Adsorption of the hydrides of Si, P, S and Cl on bare TiN(100), changing the element", "Adsorption of the hydrides of group 16 on bare TiN(100), changing the element", "Adsorption of H2S and the thiols, RSH, on bare TiN(100), changing the group R", "Adsorption of H2S on the bare (100) faces of cubic nitrides and carbides, changing the compound", "Adsorption of H2S on the metals, nitrides and oxides that meet in selective deposition, changing the surface"], "definition": "The energy of the slab with one adsorbate, less those of the relaxed clean slab and the free adsorbate, so that a negative one means binding. It has no zero-point, thermal or spin–orbit term.", "slab": "The slab was cut from the bulk crystal, with 4 atomic layers. The lowest 2 are held at the bulk's places. Its cell has 52 Ti and 52 N, and one adsorbate on one side, which is 0.86 per nm².", "structures": "A value beyond DFT is from single points on r²SCAN+rVV10's lattice and structures, and not at its own minimum. The structure with the adsorbate is the lowest found in which it stays whole, from poses that learned potentials proposed. Its S is bonded to 1 Ti of the surface.", "methods": {"RPA": "Exact exchange and the RPA's correlation on PBEsol's orbitals, with PAW, cutoffs of 570 eV for the orbitals and 200 eV for the response, and the DFT code's own corrections for that cutoff and for the mesh. It takes the whole slab, without spin, in a cell 22 Å high, with a shifted 2×2 mesh, and the free adsorbate in a box. The slab has Fermi–Dirac smearing of 0.1 eV.", "the functionals": "Plane-wave PAW DFT, with a dipole correction and Gaussian smearing of 0.2 eV, extrapolated to none. r²SCAN+rVV10 relaxed the slabs at a cutoff of 570 eV with a shifted 2×2 mesh, and their energies are single points with a Γ-centred 3×3 mesh. rev-vdW-DF2, vdW-DF2 and RPBE each relaxed the lowest structure and its references again, with no search of its own (so a looser form may be lower in it) and with the slab scaled to its own lattice, at 510 eV (570 for vdW-DF2). The free adsorbate is in a box, at Γ with 0.01 eV of smearing. The DFT code's cutoffs are the middle of a smooth edge, and its single points have its search for lower electronic states. The slab's runs have no spin."}, "known_errors": {"beyond DFT": "This sort of face and adsorbate is unchecked against measurements. In tests of convergence alone, a finer mesh or a higher response cutoff moved the RPA by 0.01 eV (1%) on average.", "the functionals": "Against 5 measured energies of small molecules on RuO₂, IrO₂ and TiN, r²SCAN+rVV10 failed our check. It missed them by 0.47 eV on average (41% of their mean), mostly binding too strongly. The other methods' errors in the energies were 31% in rev-vdW-DF2, 17% in vdW-DF2 and 36% in RPBE. None of those adsorbates had S. Against the RPA on its own structures, on Cu, Ru, Mo and TiN, r²SCAN+rVV10 bound molecules more strongly by 0.42 eV on average (44%, in 38 cases), and atoms and radicals by 0.45 eV (12%, in 17). rev-vdW-DF2 did so by 21% and 13%. In 70 random cases, two searches that were at least as thorough as this one differed by over 0.05 eV in five (by up to 1.2 eV, or about 50%), and in a sixth only one of them found a minimum with the molecule whole. So a lower structure is missed in a few per cent or more. In 25 cases, 1.3 to 2 times the area moved the energy by 0.02 eV on average (1%), and 0.19 at most. On ten metallic faces two more held layers moved CO's and O's energies by 0.06 eV on average (2%), and by 0.13 at most. "}, "doubts": ["Some of these results are doubtful; see the notes after them."], "adsorption_energy_eV": {"RPA": -0.44, "r²SCAN+rVV10": -0.57, "rev-vdW-DF2": -0.52, "vdW-DF2": -0.43, "RPBE": -0.08}, "agreement": "All the methods agree on the sign.", "structure": {"about": "In Å, from the slab's nearest atom, with z along the outward normal.", "cell_ang": [[10.77, 0.0, 0.0], [0.0, 10.77, 0.0], [0.0, 0.0, 23.0]], "adsorbate": ["S 0.06 0.10 2.70", "H 0.44 -1.17 2.97", "H -1.23 -0.18 2.98"], "nearest_atoms_of_the_slab": ["Ti 0.00 0.00 0.00", "N -2.08 -0.42 0.09", "N 0.42 -2.08 0.08", "N -0.42 2.08 0.09", "N 2.08 0.42 0.09", "Ti 2.49 -1.66 -0.07", "Ti -2.49 1.66 -0.07", "Ti -1.66 -2.49 -0.07", "Ti 1.66 2.49 -0.06", "Ti -4.15 -0.83 -0.07"]}, "notes_on_the_results": {"doubts": ["In the runs for the RPA, the DFT code warned of density in vacuum.", "In r²SCAN+rVV10, the DFT code gave the warning density_in_vacuum for the slab with the adsorbate.", "In rev-vdW-DF2, the DFT code gave the warning density_in_vacuum for the slab with the adsorbate.", "In RPBE, the DFT code gave the warning density_in_vacuum for the slab with the adsorbate."]}, "run_times": ["the RPA on PBEsol's orbitals, in the DFT code, 2 runs (3 to 107 atoms): 19 to 210 s each on one H200.", "the RPA on PBEsol's orbitals, in the DFT code (104 atoms): 227 s on one H100."]}